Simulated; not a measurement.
{"formula": "RbScS2", "space_group": "R-3m", "property": "Bader charges", "method": {"name": "r²SCAN, with Bader's analysis of the density", "program": "our DFT code", "known_error": "In our tests on over 100 crystals, our DFT code's and VASP's mean charges of an element differed by 0.01 e in the median, and by about 0.3 e at most, in perchlorates, where our DFT code's match a calculation with all the electrons."}, "notes": ["A Bader charge is not an oxidation state: in a salt it's usually smaller, and in an alloy it also counts how the atoms share the space.", "Our own script averages the atoms' charges, and gives any maximum of the density on a bond between two like atoms of a non-metal or metalloid to those atoms.", "The remaining notes are on the crystal's structure and ground state.", "The gap in r²SCAN is typically 20 to 30% too narrow, by our tests."], "values": {"mean_charges_e": {"Rb": 0.8, "Sc": 1.9, "S": -1.35}, "mean_basin_volumes_Å3": {"Rb": 26.0, "Sc": 10.4, "S": 30.5}}, "structure": {"cell": {"a": 3.85, "c": 22.754}, "sites": [["Rb", "3a", 0, 0, 0], ["Sc", "3b", 0, 0, 0.5], ["S", "6c", 0, 0, 0.2278]], "relaxed_in": "r²SCAN", "starting_structure": "a measured one from the Crystallography Open Database"}, "ground_state": {"method": "r²SCAN", "program": "our DFT code", "energy_above_hull_meV_per_atom": 0, "magnetic_order": "none"}, "run_times": {"this_property": ["Our DFT code, r²SCAN single point with Bader charges (4 atoms, 400 k-points): 4 s on 4 vCPUs (AMD EPYC)."]}}